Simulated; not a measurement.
{"material": "amorphous Ti₀.₈B₀.₂O₁.₆₃N₀.₁₈ on SiGe", "family": "amorphous insulators on silicon, germanium and other cubic channels", "design": {"channel": "SiGe", "host": "Ti", "guest": "B", "share": 0.2, "nitrogen": 0.1}, "what": "one periodic stack of amorphous Ti₀.₈B₀.₂O₁.₆₃N₀.₁₈ and SiGe(001), with two interfaces", "formula": "Ti36B9Ge44N9O88Si44", "method": "A stack is periodic, with two abrupt interfaces on SiGe(001), and has no native oxide, interlayer, hydrogen or fixed charge. The insulator has just enough extra anions to take the electrons of the faces' cut bonds. The channel is an unstrained, ordered cell of eight atoms, and not a random alloy. The insulator was melted and quenched between the faces by the learned potential PET-MAD, with every mass set to 25 u, under restraints that keep the channel whole, its back bonds free of anions, the anions apart and the film unpolarised. Then r²SCAN relaxed it for up to about eight steps at one k-point, with the channel's inner planes held, and lined up the two sides by the potentials at their atoms. The insulator's edges are medians over 6 cells of the glass alone, which PET-MAD quenched and r²SCAN relaxed. They are from PBE0 with 1/ε∞ of exact exchange, in one snapshot of PET-MAD's zero-point and 300 K vibrations. The channel's edges are HSE06's at r²SCAN's lattice, with the valence edge raised as spin–orbit coupling raises r²SCAN's. The code is our DFT code, but for the channel's lattice and spin–orbit shift and the glass's ε∞, which are VASP's.", "check_against_measurements": {"summary": "This method failed its check, against internal photoemission from one group on 12 channels and photoemission from seven groups on silicon. Between channels, a change in the insulator's conduction edge over the channel's valence edge was 0.68 eV off (root mean square), where 0.5 was allowed and predicting no change gives 0.70. A change of insulator was 0.69 eV off for electrons, against 0.64, and 0.87 for holes, against 0.92. Without silica, both were about twice as far off as predicting no change. Against internal photoemission, the conduction edges of insulators other than silica lay 0.5 eV too low on silicon, on average, and 0.5 eV too high on germanium. Barriers for holes were 0.7 eV too high on average, and Al₂O₃'s and HfO₂'s on silicon 0.9 to 2.3 eV too high. Nine of the alloy channels weren't compared, SiGe among them. The channel's gap, which the barrier for electrons subtracts, is unchecked, as are the density, the permittivity and the bonds.", "properties": {}}, "caveats": ["The potential feels no long-range field, and it sets where the ions near the interface end up, and so the interface's dipole. Melting eight pairs again in r²SCAN moved their mean barriers by up to 0.7 eV, and the standard errors leave that out.", "A stack has a gap if r²SCAN gives it over 0.3 eV at its one k-point. The others are averaged in, and the mean is unsound if they are the majority.", "By our own rule, a cell is partly crystallised if its cations' strongest Bragg peak is over half a perfect crystal's. Glassy ones have 0.15 to 0.4 of it, and some lie between.", "The hybrid's gaps of these glasses can miss those of real films by about 2 eV either way. Silica's is 9.9 eV against a measured 8.9 (Afanas'ev and Stesmans, 2000)."], "this_stack": {"electron_barrier_ev": null, "hole_barrier_ev": null, "r2scan_gap_at_one_k_point_ev": 0.149}, "mean_of_all_stacks": {"electron_barrier_ev": null, "hole_barrier_ev": null, "percent_with_a_gap": 40.0}, "partly_crystallised": false, "strongest_bragg_peak_of_the_cations": 0.204, "mean_atom_of_the_channel_faces": {"bonds_to_insulator_anions": 2.0, "bonds_to_insulator_cations": 0.0, "bonds_along_the_face": 0.0, "share_with_under_four_bonds": 0.0}, "largest_force_left_ev_angstrom": 0.187, "quench_ps": 14.1, "structure_from_learned_potential": {"lattice_angstrom": [[11.106, 0.0, 0.0], [0.0, 11.106, 0.0], [0.0, 0.0, 32.156]], "sites_fractional": [["Si", 0.0013, 0.9918, 0.4248], ["Ge", 0.2074, 0.2, 0.4292], ["Si", 0.0324, 0.5253, 0.4332], ["Ge", 0.2366, 0.7327, 0.4252], ["Si", 0.5247, 0.0095, 0.4376], ["Ge", 0.7313, 0.2195, 0.4337], ["Si", 0.5386, 0.5355, 0.4343], ["Ge", 0.7911, 0.776, 0.4383], ["Si", 0.1176, 0.3698, 0.3901], ["Ge", 0.381, 0.113, 0.3919], ["Si", 0.1216, 0.8705, 0.3831], ["Ge", 0.3886, 0.6173, 0.3884], ["Si", 0.6196, 0.3743, 0.3932], ["Ge", 0.8757, 0.1214, 0.3864], ["Si", 0.6318, 0.8731, 0.3937], ["Ge", 0.8869, 0.6275, 0.3913], ["Si", 0.9991, 0.251, 0.3452], ["Ge", 0.2513, 0.9997, 0.3448], ["Si", 0.0001, 0.7459, 0.3435], ["Ge", 0.2485, 0.4961, 0.3469], ["Si", 0.5001, 0.2493, 0.3482], ["Ge", 0.7436, 0.9977, 0.3456], ["Si", 0.5076, 0.752, 0.3474], ["Ge", 0.7489, 0.4998, 0.3491], ["Si", 0.1223, 0.125, 0.3022], ["Ge", 0.3778, 0.375, 0.3022], ["Si", 0.1223, 0.625, 0.3022], ["Ge", 0.3778, 0.875, 0.3022], ["Si", 0.6223, 0.125, 0.3022], ["Ge", 0.8778, 0.375, 0.3022], ["Si", 0.6223, 0.625, 0.3022], ["Ge", 0.8778, 0.875, 0.3022], ["Si", 0.0027, 0.0, 0.259], ["Ge", 0.2472, 0.25, 0.259], ["Si", 0.0027, 0.5, 0.259], ["Ge", 0.2472, 0.75, 0.259], ["Si", 0.5027, 0.0, 0.259], ["Ge", 0.7472, 0.25, 0.259], ["Si", 0.5027, 0.5, 0.259], ["Ge", 0.7472, 0.75, 0.259], ["Si", 0.1223, 0.375, 0.2159], ["Ge", 0.3778, 0.125, 0.2159], ["Si", 0.1223, 0.875, 0.2159], ["Ge", 0.3778, 0.625, 0.2159], ["Si", 0.6223, 0.375, 0.2159], ["Ge", 0.8778, 0.125, 0.2159], ["Si", 0.6223, 0.875, 0.2159], ["Ge", 0.8778, 0.625, 0.2159], ["Si", 0.0027, 0.25, 0.1727], ["Ge", 0.2472, 0.0, 0.1727], ["Si", 0.0027, 0.75, 0.1727], ["Ge", 0.2472, 0.5, 0.1727], ["Si", 0.5027, 0.25, 0.1727], ["Ge", 0.7472, 0.0, 0.1727], ["Si", 0.5027, 0.75, 0.1727], ["Ge", 0.7472, 0.5, 0.1727], ["Si", 0.1223, 0.125, 0.1295], ["Ge", 0.3778, 0.375, 0.1295], ["Si", 0.1223, 0.625, 0.1295], ["Ge", 0.3778, 0.875, 0.1295], ["Si", 0.6223, 0.125, 0.1295], ["Ge", 0.8778, 0.375, 0.1295], ["Si", 0.6223, 0.625, 0.1295], ["Ge", 0.8778, 0.875, 0.1295], ["Si", 0.0014, 0.0042, 0.0868], ["Ge", 0.2405, 0.2531, 0.0871], ["Si", 0.0022, 0.5053, 0.086], ["Ge", 0.2447, 0.749, 0.0861], ["Si", 0.5066, 0.9994, 0.0867], ["Ge", 0.7428, 0.2485, 0.0867], ["Si", 0.505, 0.5007, 0.0871], ["Ge", 0.7456, 0.7478, 0.0849], ["Si", 0.1176, 0.3795, 0.0429], ["Ge", 0.3828, 0.134, 0.0487], ["Si", 0.1181, 0.8781, 0.0443], ["Ge", 0.3829, 0.6262, 0.0454], ["Si", 0.6162, 0.3704, 0.0439], ["Ge", 0.8743, 0.127, 0.0445], ["Si", 0.6196, 0.872, 0.0414], ["Ge", 0.8817, 0.6287, 0.0413], ["Si", 0.9722, 0.2738, 0.0036], ["Ge", 0.2759, 0.9861, 0.0087], ["Si", 0.9817, 0.7786, 0.9994], ["Ge", 0.2738, 0.4842, 0.0027], ["Si", 0.4735, 0.2684, 0.0012], ["Ge", 0.7659, 0.983, 0.0005], ["Si", 0.4752, 0.7663, 0.9998], ["Ge", 0.7643, 0.4769, 0.0032], ["O", 0.5585, 0.0497, 0.8234], ["N", 0.1141, 0.0059, 0.8077], ["O", 0.7917, 0.7451, 0.493], ["O", 0.69, 0.8596, 0.815], ["O", 0.7258, 0.029, 0.625], ["O", 0.8213, 0.8753, 0.8884], ["O", 0.2129, 0.0473, 0.8894], ["O", 0.8747, 0.3695, 0.9852], ["O", 0.993, 0.1883, 0.8852], ["O", 0.6998, 0.4833, 0.641], ["O", 0.6032, 0.2032, 0.8873], ["Ti", 0.2322, 0.1313, 0.6561], ["Ti", 0.8523, 0.4555, 0.6798], ["O", 0.2558, 0.185, 0.603], ["O", 0.5763, 0.2352, 0.6447], ["Ti", 0.2003, 0.8441, 0.7549], ["O", 0.0076, 0.1131, 0.7467], ["Ti", 0.715, 0.0349, 0.8034], ["O", 0.3563, 0.9108, 0.8383], ["O", 0.9701, 0.4698, 0.4749], ["N", 0.5202, 0.1712, 0.9663], ["N", 0.1173, 0.5829, 0.877], ["O", 0.8103, 0.2634, 0.48], ["O", 0.8928, 0.8837, 0.6805], ["O", 0.5879, 0.4095, 0.5571], ["Ti", 0.1149, 0.1771, 0.9185], ["O", 0.0425, 0.1967, 0.9692], ["Ti", 0.0531, 0.4044, 0.7699], ["O", 0.7714, 0.2832, 0.6069], ["O", 0.0998, 0.0844, 0.4468], ["O", 0.2743, 0.7949, 0.9047], ["O", 0.4742, 0.4931, 0.478], ["Ti", 0.7451, 0.7169, 0.8059], ["Ti", 0.4593, 0.507, 0.724], ["O", 0.0466, 0.9139, 0.7443], ["O", 0.5942, 0.5857, 0.7078], ["O", 0.5113, 0.6429, 0.6262], ["O", 0.3707, 0.8655, 0.9911], ["O", 0.2452, 0.5639, 0.9552], ["O", 0.8407, 0.6298, 0.6752], ["Ti", 0.0605, 0.6674, 0.8305], ["Ti", 0.1684, 0.7202, 0.6533], ["N", 0.3404, 0.1877, 0.8093], ["O", 0.0317, 0.7605, 0.625], ["O", 0.7798, 0.3392, 0.7077], ["O", 0.9196, 0.2974, 0.7779], ["O", 0.4141, 0.5533, 0.7763], ["O", 0.2906, 0.8077, 0.47], ["O", 0.12, 0.0102, 0.6637], ["Ti", 0.8784, 0.7543, 0.6415], ["O", 0.296, 0.7197, 0.6182], ["Ti", 0.6512, 0.8904, 0.6109], ["Ti", 0.4947, 0.5225, 0.5331], ["O", 0.6394, 0.6342, 0.4398], ["N", 0.7873, 0.0026, 0.7491], ["O", 0.7032, 0.7021, 0.892], ["B", 0.9139, 0.8198, 0.8688], ["N", 0.9454, 0.3917, 0.6343], ["O", 0.6696, 0.1409, 0.703], ["B", 0.3886, 0.0327, 0.7236], ["O", 0.0756, 0.265, 0.5129], ["Ti", 0.5118, 0.199, 0.6999], ["Ti", 0.4886, 0.5432, 0.8289], ["Ti", 0.6416, 0.6434, 0.6572], ["O", 0.8772, 0.8714, 0.986], ["O", 0.2651, 0.2535, 0.4773], ["Ti", 0.8114, 0.1954, 0.7422], ["Ti", 0.4122, 0.0433, 0.8003], ["B", 0.7047, 0.8271, 0.8914], ["O", 0.8942, 0.7265, 0.8392], ["O", 0.8437, 0.0928, 0.8327], ["O", 0.4585, 0.3345, 0.7305], ["O", 0.7906, 0.7343, 0.7526], ["O", 0.4901, 0.0783, 0.7452], ["Ti", 0.9317, 0.3408, 0.5062], ["Ti", 0.6035, 0.376, 0.6126], ["Ti", 0.1748, 0.9191, 0.8477], ["Ti", 0.3592, 0.3343, 0.791], ["O", 0.6662, 0.9024, 0.5526], ["O", 0.7957, 0.343, 0.8546], ["B", 0.2466, 0.2982, 0.5869], ["O", 0.4647, 0.675, 0.869], ["O", 0.5991, 0.889, 0.8959], ["Ti", 0.6309, 0.3312, 0.8572], ["Ti", 0.4258, 0.7491, 0.5803], ["O", 0.2621, 0.3175, 0.5456], ["B", 0.8735, 0.3531, 0.5989], ["O", 0.5701, 0.4698, 0.8844], ["O", 0.3691, 0.567, 0.5663], ["O", 0.7168, 0.0297, 0.9519], ["O", 0.4901, 0.875, 0.6091], ["O", 0.2069, 0.371, 0.7637], ["O", 0.1589, 0.2591, 0.6787], ["Ti", 0.6004, 0.6029, 0.9193], ["Ti", 0.5757, 0.0794, 0.9259], ["O", 0.3807, 0.8313, 0.5345], ["Ti", 0.7652, 0.8646, 0.7196], ["O", 0.7042, 0.2013, 0.7819], ["O", 0.6951, 0.5313, 0.9571], ["O", 0.5125, 0.7033, 0.9559], ["O", 0.035, 0.5612, 0.7902], ["Ti", 0.1716, 0.675, 0.9237], ["O", 0.5658, 0.6718, 0.5422], ["O", 0.1794, 0.7674, 0.8092], ["N", 0.7552, 0.7446, 0.6016], ["O", 0.6639, 0.8162, 0.6729], ["O", 0.8911, 0.1425, 0.6777], ["O", 0.0059, 0.4426, 0.7101], ["Ti", 0.0955, 0.402, 0.66], ["B", 0.1989, 0.2765, 0.5116], ["Ti", 0.3369, 0.5297, 0.6263], ["O", 0.0352, 0.838, 0.874], ["O", 0.1556, 0.5606, 0.6529], ["O", 0.3198, 0.4396, 0.84], ["O", 0.8973, 0.3876, 0.5595], ["N", 0.3767, 0.0958, 0.6844], ["O", 0.1942, 0.757, 0.7076], ["O", 0.0535, 0.7262, 0.9595], ["B", 0.295, 0.0251, 0.9213], ["O", 0.4611, 0.9415, 0.4772], ["B", 0.053, 0.019, 0.7693], ["O", 0.221, 0.3955, 0.6124], ["Ti", 0.7128, 0.7553, 0.541], ["O", 0.3788, 0.3723, 0.9858], ["O", 0.4501, 0.413, 0.627], ["Ti", 0.7405, 0.1667, 0.6511], ["Ti", 0.4278, 0.8333, 0.8825], ["Ti", 0.1767, 0.4211, 0.8659], ["O", 0.1915, 0.3174, 0.9098], ["O", 0.9104, 0.9017, 0.4489], ["Ti", 0.9869, 0.0207, 0.6955], ["O", 0.0652, 0.3537, 0.832], ["O", 0.5262, 0.3735, 0.8144], ["O", 0.2384, 0.0511, 0.9584], ["O", 0.621, 0.1115, 0.4531], ["B", 0.3777, 0.8605, 0.4928], ["O", 0.6322, 0.599, 0.8111], ["O", 0.1361, 0.6205, 0.4471], ["N", 0.3212, 0.9518, 0.7486], ["O", 0.411, 0.9924, 0.9156], ["Ti", 0.9124, 0.244, 0.837], ["O", 0.3562, 0.5464, 0.685]]}, "structure_after_r2scan": {"lattice_angstrom": [[11.106, 0.0, 0.0], [0.0, 11.106, 0.0], [0.0, 0.0, 32.156]], "sites_fractional": [["Si", 0.999, 0.9929, 0.4234], ["Ge", 0.205, 0.2011, 0.4299], ["Si", 0.0307, 0.5257, 0.4309], ["Ge", 0.2338, 0.7349, 0.4248], ["Si", 0.5216, 0.0108, 0.4342], ["Ge", 0.7279, 0.2214, 0.432], ["Si", 0.5331, 0.5411, 0.434], ["Ge", 0.7901, 0.7803, 0.4357], ["Si", 0.1168, 0.368, 0.3902], ["Ge", 0.377, 0.1168, 0.3915], ["Si", 0.1205, 0.8709, 0.383], ["Ge", 0.3841, 0.6211, 0.3881], ["Si", 0.6165, 0.3767, 0.3944], ["Ge", 0.8733, 0.1241, 0.3859], ["Si", 0.6303, 0.873, 0.3928], ["Ge", 0.8846, 0.629, 0.3905], ["Si", 0.9983, 0.251, 0.3446], ["Ge", 0.2504, 0.9991, 0.3445], ["Si", 0.0002, 0.7463, 0.343], ["Ge", 0.2475, 0.4952, 0.3467], ["Si", 0.4996, 0.2509, 0.3479], ["Ge", 0.7432, 0.9971, 0.3449], ["Si", 0.5064, 0.7518, 0.3466], ["Ge", 0.747, 0.499, 0.3488], ["Si", 0.1223, 0.125, 0.3022], ["Ge", 0.3778, 0.375, 0.3022], ["Si", 0.1223, 0.625, 0.3022], ["Ge", 0.3778, 0.875, 0.3022], ["Si", 0.6223, 0.125, 0.3022], ["Ge", 0.8778, 0.375, 0.3022], ["Si", 0.6223, 0.625, 0.3022], ["Ge", 0.8778, 0.875, 0.3022], ["Si", 0.0027, 0.0, 0.259], ["Ge", 0.2472, 0.25, 0.259], ["Si", 0.0027, 0.5, 0.259], ["Ge", 0.2472, 0.75, 0.259], ["Si", 0.5027, 0.0, 0.259], ["Ge", 0.7472, 0.25, 0.259], ["Si", 0.5027, 0.5, 0.259], ["Ge", 0.7472, 0.75, 0.259], ["Si", 0.1223, 0.375, 0.2159], ["Ge", 0.3778, 0.125, 0.2159], ["Si", 0.1223, 0.875, 0.2159], ["Ge", 0.3778, 0.625, 0.2159], ["Si", 0.6223, 0.375, 0.2159], ["Ge", 0.8778, 0.125, 0.2159], ["Si", 0.6223, 0.875, 0.2159], ["Ge", 0.8778, 0.625, 0.2159], ["Si", 0.0027, 0.25, 0.1727], ["Ge", 0.2472, 0.0, 0.1727], ["Si", 0.0027, 0.75, 0.1727], ["Ge", 0.2472, 0.5, 0.1727], ["Si", 0.5027, 0.25, 0.1727], ["Ge", 0.7472, 0.0, 0.1727], ["Si", 0.5027, 0.75, 0.1727], ["Ge", 0.7472, 0.5, 0.1727], ["Si", 0.1223, 0.125, 0.1295], ["Ge", 0.3778, 0.375, 0.1295], ["Si", 0.1223, 0.625, 0.1295], ["Ge", 0.3778, 0.875, 0.1295], ["Si", 0.6223, 0.125, 0.1295], ["Ge", 0.8778, 0.375, 0.1295], ["Si", 0.6223, 0.625, 0.1295], ["Ge", 0.8778, 0.875, 0.1295], ["Si", 0.0007, 0.004, 0.086], ["Ge", 0.2431, 0.2513, 0.0865], ["Si", 0.0023, 0.505, 0.0854], ["Ge", 0.2463, 0.7488, 0.0856], ["Si", 0.5072, 0.9988, 0.0863], ["Ge", 0.7449, 0.2468, 0.0863], ["Si", 0.5051, 0.5005, 0.0867], ["Ge", 0.7467, 0.747, 0.0844], ["Si", 0.1182, 0.3781, 0.0421], ["Ge", 0.3865, 0.1337, 0.0466], ["Si", 0.118, 0.8773, 0.043], ["Ge", 0.3848, 0.6267, 0.0433], ["Si", 0.6175, 0.3699, 0.0435], ["Ge", 0.8753, 0.1264, 0.0417], ["Si", 0.6195, 0.8698, 0.04], ["Ge", 0.883, 0.6295, 0.0391], ["Si", 0.9739, 0.2757, 0.0013], ["Ge", 0.277, 0.9847, 0.0083], ["Si", 0.9834, 0.7802, 0.9968], ["Ge", 0.2733, 0.4836, 0.002], ["Si", 0.4763, 0.272, 0.9992], ["Ge", 0.7649, 0.979, 0.9987], ["Si", 0.4754, 0.7668, 0.9963], ["Ge", 0.7642, 0.475, 0.0025], ["O", 0.5631, 0.0396, 0.8117], ["N", 0.1528, 0.0144, 0.807], ["O", 0.7904, 0.7437, 0.4911], ["O", 0.709, 0.8716, 0.7864], ["O", 0.7465, 0.0478, 0.625], ["O", 0.8226, 0.8791, 0.8785], ["O", 0.2263, 0.0462, 0.8888], ["O", 0.8739, 0.3689, 0.9827], ["O", 0.0096, 0.1879, 0.8801], ["O", 0.6942, 0.5131, 0.6383], ["O", 0.6129, 0.1992, 0.8776], ["Ti", 0.1993, 0.1502, 0.6555], ["Ti", 0.8499, 0.4916, 0.6781], ["O", 0.2146, 0.1974, 0.6008], ["O", 0.5658, 0.2402, 0.6392], ["Ti", 0.1907, 0.8477, 0.7509], ["O", 0.0587, 0.1369, 0.7481], ["Ti", 0.726, 0.0545, 0.7976], ["O", 0.3709, 0.9086, 0.8358], ["O", 0.963, 0.4735, 0.4725], ["N", 0.5273, 0.1907, 0.9595], ["N", 0.1252, 0.5849, 0.8738], ["O", 0.8066, 0.2651, 0.4788], ["O", 0.8929, 0.9057, 0.6865], ["O", 0.5643, 0.4278, 0.5612], ["Ti", 0.1255, 0.1793, 0.9165], ["O", 0.0453, 0.2048, 0.9649], ["Ti", 0.0601, 0.4124, 0.766], ["O", 0.7634, 0.3074, 0.6094], ["O", 0.0979, 0.0841, 0.4458], ["O", 0.2784, 0.7932, 0.9005], ["O", 0.4691, 0.5089, 0.4796], ["Ti", 0.7634, 0.7211, 0.7947], ["Ti", 0.4492, 0.5222, 0.7181], ["O", 0.0423, 0.933, 0.75], ["O", 0.5857, 0.6038, 0.7055], ["O", 0.5011, 0.6743, 0.627], ["O", 0.3676, 0.8632, 0.9883], ["O", 0.2473, 0.5623, 0.9531], ["O", 0.8354, 0.6603, 0.6661], ["Ti", 0.07, 0.6714, 0.8278], ["Ti", 0.151, 0.7484, 0.6472], ["N", 0.3557, 0.1931, 0.8003], ["O", 0.0137, 0.7948, 0.6203], ["O", 0.7673, 0.3913, 0.7109], ["O", 0.9196, 0.3065, 0.7723], ["O", 0.4221, 0.559, 0.7721], ["O", 0.2881, 0.8008, 0.4717], ["O", 0.0862, 0.0371, 0.6662], ["Ti", 0.8649, 0.8017, 0.6407], ["O", 0.2866, 0.7743, 0.6179], ["Ti", 0.6536, 0.9413, 0.5948], ["Ti", 0.4812, 0.5441, 0.5344], ["O", 0.6325, 0.6422, 0.4378], ["N", 0.8049, 0.048, 0.7445], ["O", 0.7173, 0.7042, 0.8975], ["B", 0.9193, 0.8232, 0.8615], ["N", 0.9388, 0.4211, 0.632], ["O", 0.6569, 0.1839, 0.7028], ["B", 0.3754, 0.0373, 0.7159], ["O", 0.0665, 0.2694, 0.511], ["Ti", 0.4904, 0.2129, 0.6939], ["Ti", 0.5059, 0.5481, 0.8244], ["Ti", 0.6352, 0.6728, 0.6578], ["O", 0.879, 0.8721, 0.982], ["O", 0.2604, 0.2513, 0.4793], ["Ti", 0.7879, 0.2432, 0.7407], ["Ti", 0.4123, 0.0405, 0.7926], ["B", 0.7122, 0.8246, 0.888], ["O", 0.8989, 0.7289, 0.8325], ["O", 0.8579, 0.0972, 0.8275], ["O", 0.447, 0.3473, 0.7251], ["O", 0.8248, 0.7246, 0.7445], ["O", 0.4842, 0.0754, 0.7341], ["Ti", 0.9244, 0.3471, 0.5047], ["Ti", 0.5962, 0.3965, 0.6153], ["Ti", 0.1945, 0.9185, 0.8468], ["Ti", 0.367, 0.3443, 0.7859], ["O", 0.6626, 0.9271, 0.5383], ["O", 0.8114, 0.3449, 0.8518], ["B", 0.2324, 0.3116, 0.5867], ["O", 0.4765, 0.6735, 0.8657], ["O", 0.6053, 0.8835, 0.8847], ["Ti", 0.6457, 0.3252, 0.8478], ["Ti", 0.4202, 0.7791, 0.5831], ["O", 0.2452, 0.3356, 0.5456], ["B", 0.8655, 0.3755, 0.5982], ["O", 0.5906, 0.4733, 0.8756], ["O", 0.36, 0.5923, 0.5701], ["O", 0.7059, 0.0173, 0.9495], ["O", 0.5005, 0.9076, 0.606], ["O", 0.2134, 0.3885, 0.7582], ["O", 0.1402, 0.2863, 0.6774], ["Ti", 0.6049, 0.5996, 0.9169], ["Ti", 0.578, 0.0891, 0.9229], ["O", 0.3805, 0.8466, 0.5341], ["Ti", 0.7674, 0.8791, 0.7257], ["O", 0.6975, 0.2269, 0.7874], ["O", 0.6869, 0.524, 0.956], ["O", 0.5115, 0.7097, 0.9506], ["O", 0.0416, 0.566, 0.7871], ["Ti", 0.177, 0.6747, 0.9223], ["O", 0.5627, 0.6867, 0.5421], ["O", 0.1879, 0.7693, 0.805], ["N", 0.7432, 0.7946, 0.5977], ["O", 0.6704, 0.8301, 0.6829], ["O", 0.8795, 0.1871, 0.6837], ["O", 0.0041, 0.4759, 0.706], ["Ti", 0.0897, 0.4306, 0.6572], ["B", 0.1896, 0.2826, 0.5117], ["Ti", 0.3362, 0.5505, 0.6284], ["O", 0.0397, 0.8412, 0.8669], ["O", 0.1526, 0.587, 0.6415], ["O", 0.3251, 0.443, 0.8359], ["O", 0.8859, 0.3971, 0.5579], ["N", 0.3501, 0.1131, 0.6803], ["O", 0.1595, 0.7717, 0.7028], ["O", 0.0557, 0.7303, 0.956], ["B", 0.306, 0.0263, 0.9214], ["O", 0.4543, 0.9429, 0.4731], ["B", 0.0858, 0.0377, 0.7706], ["O", 0.2352, 0.4074, 0.6145], ["Ti", 0.7069, 0.7723, 0.5365], ["O", 0.3777, 0.3724, 0.9844], ["O", 0.4561, 0.4422, 0.6415], ["Ti", 0.7366, 0.1874, 0.6515], ["Ti", 0.4381, 0.8302, 0.8807], ["Ti", 0.1847, 0.423, 0.8621], ["O", 0.2029, 0.3178, 0.9053], ["O", 0.9062, 0.9033, 0.4472], ["Ti", 0.9666, 0.056, 0.706], ["O", 0.0754, 0.3541, 0.8257], ["O", 0.5325, 0.3828, 0.8079], ["O", 0.2489, 0.0577, 0.9577], ["O", 0.6188, 0.1112, 0.4504], ["B", 0.3745, 0.8642, 0.4915], ["O", 0.6446, 0.6133, 0.8042], ["O", 0.1347, 0.6196, 0.4454], ["N", 0.3144, 0.9524, 0.7416], ["O", 0.4221, 0.9909, 0.9154], ["Ti", 0.9268, 0.2475, 0.8335], ["O", 0.3367, 0.5879, 0.6861]]}, "definitions": "The barrier for holes is the channel's valence edge less the insulator's, and that for electrons is the insulator's conduction edge less the channel's. By our own rule, the glass's valence edge passes over one filled level for every 20 anions, which in oxides usually puts it 0.2 to 0.7 eV under the highest, and with nitrogen can put it further. Its conduction edge passes over up to as many empty levels that are spread over fewer than ten atoms.", "notes_on_the_results": {"why_null": "Most of this design's stacks have no gap, so charge can cross their interfaces and pin the line-up. The mean barriers are left null, as are those of each stack with no gap."}, "run_times": ["r²SCAN and HSE06 on the channel's crystal in our DFT code (8 atoms): 40 s on 16 vCPUs (AMD EPYC).", "melt, quench and vibrations of the glass with PET-MAD, 6 runs (112 atoms): 1,031 to 2,638 s each on 4 vCPUs (AMD EPYC, Intel Xeon).", "r²SCAN relaxation of the glass in our DFT code, 6 runs (112 atoms): 287 to 1,018 s each on 16 vCPUs (AMD EPYC, Intel Xeon).", "levels of the glass in our DFT code, once with HSE06 and twice with dielectric-dependent PBE0, 6 runs (112 atoms): 287 to 1,979 s each on 16 vCPUs (AMD EPYC, Intel Xeon).", "melt and quench of the insulator on the channel with PET-MAD, 10 runs (230 atoms): 564 to 1,484 s each on 16 vCPUs (AMD EPYC, Intel Xeon).", "r²SCAN relaxation of the stack in our DFT code, 10 runs (230 atoms): 189 to 808 s each on 16 vCPUs (AMD EPYC, Intel Xeon)."]}